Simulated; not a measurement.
{"formula": "ZrTi2Te", "space_group": "Cmcm", "property": "Bader charges", "method": {"name": "r²SCAN, with Bader's analysis of the density", "program": "our DFT code", "known_error": "In our tests on over 100 crystals, our DFT code's and VASP's mean charges of an element differed by 0.01 e in the median, and by about 0.3 e at most, in perchlorates, where our DFT code's match a calculation with all the electrons."}, "notes": ["Sites are numbered by element in the order of the structure's list, and are given only where an element's atoms differ by 0.05 e or more.", "A Bader charge is not an oxidation state: in a salt it's usually smaller, and in an alloy it also counts how the atoms share the space.", "Our own script averages the atoms' charges, and gives any maximum of the density on a bond between two like atoms of a non-metal or metalloid to those atoms.", "Electrons between the atoms, as in an electride, count as an atom's unless the density has a maximum there.", "The values leave out spin–orbit coupling.", "The remaining notes are on the crystal's structure and ground state.", "r²SCAN can give a metal moments that are too large, or that the real one lacks, and can choose the wrong order."], "structure": {"cell": {"a": 3.874, "b": 19.984, "c": 4.11}, "sites": [["Zr", "4c", 0, 0.1965, 0.25], ["Ti", "4c", 0, 0.5559, 0.25], ["Ti", "4c", 0, 0.9478, 0.25], ["Te", "4c", 0, 0.3429, 0.25]], "relaxed_in": "r²SCAN", "starting_structure": "a calculated one from the Alexandria database"}, "values": {"mean_charges_e": {"Zr": 1.08, "Ti": 0.36, "Te": -1.8}, "charges_of_unlike_sites_e": {"Ti1": 0.43, "Ti2": 0.28}, "mean_basin_volumes_Å3": {"Zr": 17.9, "Ti": 15.7, "Te": 30.3}}, "ground_state": {"method": "r²SCAN", "program": "our DFT code", "energy_above_hull_meV_per_atom": 4, "magnetic_order": "antiferromagnetic"}, "run_times": {"this_property": ["Our DFT code, r²SCAN single point with Bader charges, 2 runs (8 atoms, 560 k-points, spin-polarised): 55 s to 1.7 min each on 16 vCPUs (AMD EPYC)."]}}